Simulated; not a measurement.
{"formula": "Y3Fe2Co7", "space_group": "R-3m", "property": "plasma frequency and Fermi velocity", "method": {"name": "r²SCAN", "program": "The DFT code and BoltzTraP2 26.3.1", "known_error": "In our tests on 28 metals, its plasma frequencies missed the measured ones by 13% in the median and were mostly too high, most of all in the magnets Fe and FeSn, at 1.7 and 2.6 times the measured."}, "notes": ["BoltzTraP2 interpolated the bands from 968 irreducible k-points. The sums over the Fermi surface are at 300 K, without spin–orbit coupling. The plasma frequency is Drude's, unscreened. All electrons are taken to have one mean free path λ, which isn't calculated. Correlations that make electrons heavier are left out.", "These are the figures of the magnetic order that is given, and can change much with that order.", "The remaining notes are on the crystal's structure and ground state.", "r²SCAN puts the magnetic metals Cr, Fe and Co too low in energy beside many of their compounds, so one that has been made can seem unstable, most of all where that element is among its competing phases.", "r²SCAN can give a metal moments that are too large, or that the real one lacks, and can choose the wrong order."], "values": {"plasma_frequency_eV": 3.04, "rms_fermi_velocity_1e5_m_per_s": 2.92, "resistivity_times_mean_free_path_1e-16_ohm_m2": 18.2, "lowest_plasma_frequency_eV": 2.97, "highest_plasma_frequency_eV": 3.17, "resistivity_times_mean_free_path_along_best_axis_1e-16_ohm_m2": 16.4, "resistivity_times_mean_free_path_along_worst_axis_1e-16_ohm_m2": 19.2, "spin_polarisation_of_current_percent": 45}, "structure": {"cell": {"a": 5.115, "c": 23.572}, "sites": [["Y", "3a", 0, 0, 0], ["Y", "6c", 0, 0, 0.1421], ["Fe", "6c", 0, 0, 0.3323], ["Co", "3b", 0, 0, 0.5], ["Co", "18h", 0.1684, 0.8316, 0.2513]], "relaxed_in": "r²SCAN", "starting_structure": "a calculated one from the Open Quantum Materials Database"}, "ground_state": {"method": "r²SCAN", "program": "dft", "energy_above_hull_meV_per_atom": 41, "magnetic_order": "ferromagnetic"}, "notes_on_the_results": {"notes": ["The plasma frequency is 2.97 eV in the ab plane and 3.17 along c, with a root mean square of 3.04.", "The resistivity times λ is 19.2 × 10⁻¹⁶ Ω m² in the ab plane and 16.4 along c, with a harmonic mean of 18.2.", "The mean plasma frequency is 2.59 eV for the majority spin and 1.59 eV for the minority spin, which add in squares. In these sums the two spins have 0.21 and 0.40 states per eV and atom, with root-mean-square velocities of 4.24 and 1.89 × 10⁵ m/s. With one relaxation time, the current's spin polarisation is 45%, in favour of the majority spin."]}, "run_times": {"this_property": ["r²SCAN single point with band energies, 10 runs (12 atoms, 500 k-points, spin-polarised): from 16 s (bands at 58 k-points) to 57 s (bands at 320 k-points) on 16 vCPUs (AMD EPYC), summing to 6.4 min.", "BoltzTraP2, band interpolation and Boltzmann transport, 4 runs (12 atoms, 19 bands): from 7 s (58 irreducible k-points) to 16 s (968 irreducible k-points) on 4 vCPUs (AMD EPYC), summing to 40 s.", "Together these used 1.7 vCPU-hours."]}}